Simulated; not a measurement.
{"formula": "GaCl3", "space_group": "C2/m", "property": "an error bar on a formation energy", "method": {"name": "BEEF-vdW's ensemble, starting from the crystal as relaxed in r²SCAN+rVV10", "program": "VASP 6.6.1", "settings": {"compare": "elements"}, "run_in": "BEEF-vdW", "as_run": ["Energies in BEEF-vdW, by VASP. Each spread is one standard deviation over its ensemble of functionals, with the structures and densities held.", "The crystal was relaxed again in BEEF-vdW, and its volume grew by 16.3%."], "by_quantity": ["formation energy: BEEF-vdW, with its ensemble's spread"], "in_general": "The crystal, its elements and competing phases are relaxed in BEEF-vdW, a trained functional with an ensemble of variants (Wellendorff et al., 2012). Of our 124 nonmagnetic compounds, 65% had a measured enthalpy within one spread. BEEF-vdW's formation enthalpies were 0.18 eV per atom too shallow for insulators, 0.12 for carbides, nitrides and borides, and about right for intermetallics. The spread misses errors that all variants share, as in NiO. VASP gives the energies, their parts, forces and stresses, and ASE makes the ensemble's members from the parts. Our own scripts step the structures to their minima, take differences between phases, and work out the members' spread and shares."}, "notes": ["Energies in BEEF-vdW, by VASP. Each spread is one standard deviation over its ensemble of functionals, with the structures and densities held.", "It wasn't set against any competing phase."], "values": {"formation_energy_in_BEEF-vdW_in_eV_per_atom": "-1.247 (relaxed again to a b axis 9% longer than its ground state's)", "spread_of_the_formation_energy_over_BEEF-vdW's_ensemble_in_eV_per_atom": "0.148 (relaxed again to a b axis 9% longer than its ground state's)"}, "structure": {"cell": {"a": 11.947, "b": 6.742, "c": 6.959, "beta": 125.78}, "sites": [["Ga", "4i", 0.1599, 0, 0.2322], ["Cl", "4g", 0, 0.2414, 0], ["Cl", "4i", 0.1937, 0, 0.5682], ["Cl", "4i", 0.3231, 0, 0.1965]], "relaxed_in": "r²SCAN+rVV10", "starting_structure": "a measured one from the Crystallography Open Database"}, "notes_on_the_results": {"notes": ["The crystal was relaxed again in BEEF-vdW, and its volume grew by 16.3%.", "Formation energy: −1.247 eV per atom, with a spread of 0.148, from α-Ga (space group Cmce) and Cl₂ molecules.", "In BEEF-vdW the crystal relaxed again to a b axis 9% longer than its ground state's. So a difference from a value for the ground state's structure may be partly the structure's."], "on_the_method": {"uncertainty_of_the_calculation": {"formation energy": "0.15 eV per atom"}}}, "run_times": {"this_calculation": ["VASP, BEEF-vdW single point (8 atoms, 3×3×3 k-mesh, light settings): 17 s on 16 vCPUs (Intel Xeon).", "The learned potential PET-OMat, finite-difference Hessian to precondition DFT's relaxation, 3 runs (8 atoms): 11 to 13 s each on 4 vCPUs (AMD EPYC), summing to 36 s.", "VASP, BEEF-vdW relaxation, 3 runs (8 atoms): from 2.7 min (24 k-points, 3 steps) to 7.4 min (3×3×3 k-mesh, 8 steps) on 16 vCPUs (AMD EPYC), summing to 16 min.", "VASP, BEEF-vdW single point with its error ensemble, 3 runs: from 48 s (8 atoms, 72 k-points) to 2.6 min (2 atoms, 1 k-point) on 16 vCPUs (Intel Xeon), summing to 6.0 min.", "Together these used 5.9 vCPU-hours."]}}